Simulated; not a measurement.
{"formula": "BiFeO3", "space_group": "R3m", "property": "surface energy and band edges", "of": {"face": "(0 1 -1 2)", "terminations": ["O, with Fe at 0.28 Å beneath it as cut", "2 O, with Bi at 0.80 Å beneath it as cut"]}, "method": {"name": "r²SCAN+U (U = 2.5 eV on Fe) on a slab", "program": "dft"}, "notes": ["The slab's two sides differ, so its energy and stress are their means, and any pair of numbers is in the order of the terminations.", "With a U, the d or f electrons at a face may have several states, and no other was sought.", "The slab is bare and stoichiometric. A learned potential (PET-OMat) chose its cut.", "The values leave out spin–orbit coupling.", "The remaining notes are on the crystal's structure and ground state.", "A real form can lie above another if it is made at high pressure or temperature. DFT can also misrank two forms, as r²SCAN puts rutile above anatase, and hcp Co above bcc.", "In our tests on oxides, the gap in r²SCAN with a U missed measured ones by 0.5 eV on average, and was about as often too wide as too narrow.", "r²SCAN+U can choose the wrong magnetic order, or give one to a crystal that really has none."], "caution": "Some of these results are doubtful; see the notes after them.", "values": {"mean_surface_energy_J_per_m2": null, "ionisation_energy_eV": null, "electron_affinity_eV": null}, "structure": {"cell": {"a": 5.625, "c": 7.113}, "sites": [["Bi", "3a", 0, 0, 0], ["Fe", "3a", 0, 0, 0.4245], ["O", "9b", 0.1575, 0.8425, 0.2181]], "relaxed_in": "r²SCAN+U (U = 2.5 eV on Fe)", "starting_structure": "a calculated one from the Materials Project", "slab": {"atoms": 60, "thickness_A": 17.2, "surface_cell": {"a": 5.63, "b": 8.04, "gamma": 90.0}}}, "ground_state": {"method": "r²SCAN+U", "program": "dft", "energy_above_hull_meV_per_atom": 23, "magnetic_order": "antiferromagnetic"}, "notes_on_the_results": {"notes": ["As cut, the slab has an electric field inside, from a polar cut or from charge that passes between its sides, and it wasn't relaxed. Another termination of this face needn't have one. Such a field tilts a slab's levels, and makes its energy depend on its thickness. So its figures are unreliable, and none is given as a value.", "The cut breaks 8.8 Fe–O (2.12 Å) and 4.4 Bi–O (2.18 Å) bonds per nm², besides 8.8 Bi–O (2.93 Å) contacts, for the two new faces together.", "The remaining notes are on the crystal's structure and ground state.", "Another structure of this formula, a measured one (COD 2102909) in space group R3c, lies 20 meV per atom below the crystal."], "on_the_method": {"known_error": "None applies, since it gives no value."}}, "run_times": {"this_property": ["The learned potential PET-OMat, first guess at the structure, which DFT may not use (10 atoms): 10 s on 4 vCPUs (AMD EPYC).", "The learned potential PET-OMat, screening and relaxations of candidate slabs, 2 runs (at most 96 atoms): 3.3 min (1 face) and 6.8 min (12 faces) on 16 vCPUs (AMD EPYC).", "r²SCAN+U single point, 5 runs (spin-polarised): from 59 s (60 atoms, 12 k-points, cell with vacuum) to 3.1 min (60 atoms, 70 k-points, cell with vacuum) on 16 vCPUs (AMD EPYC), summing to 9.2 min.", "r²SCAN+U single point (10 atoms, 108 k-points, spin-polarised): 20 s on 4 vCPUs (AMD EPYC).", "r²SCAN+U single point with band energies (10 atoms, 4×4×4 k-mesh, bands at 1 k-point, spin-polarised): 9 s on 4 vCPUs (AMD EPYC).", "HSE06 single point (10 atoms, 4×4×4 k-mesh, spin-polarised): 12 s on 16 vCPUs (AMD EPYC).", "Together these used 5.3 vCPU-hours.", "These runs were for 2 cuts of its faces together."]}}